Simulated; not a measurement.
{"formula": "BaCu2SiSeS3", "space_group": "P1", "property": "effective masses", "method": {"name": "r²SCAN without spin–orbit coupling or phonons, as the bare bands' conductivity masses, averaged over each edge's carriers at 300 K", "program": "The DFT code and BoltzTraP2 26.3.1", "known_error": "In our tests against HSE06 with spin–orbit coupling, r²SCAN's mean masses were 8% off for the electrons of 12 semiconductors and 13% off for the holes of nine, which were mostly too light."}, "notes": ["A carrier's mass is the harmonic mean over directions.", "The distance to the next band is the least at one k-point, among the states within 0.1 eV of the edge.", "Coordinates of k are in the reciprocal axes of the conventional cell.", "The remaining notes are on the crystal's structure and ground state.", "r²SCAN puts Cu's and Ag's filled d levels too high, so such a compound's gap is typically 0.6 to 1.1 eV too narrow, and can close."], "caution": "Some of these results are doubtful; see the notes after them.", "structure": {"cell": {"a": 6.054, "b": 6.127, "c": 6.465, "alpha": 62.36, "beta": 80.13, "gamma": 60.09}, "sites": [["Ba", "1a", 0, 0, 0], ["Cu", "1a", 0.2113, 0.6539, 0.5994], ["Cu", "1a", 0.763, 0.4903, 0.3891], ["Si", "1a", 0.4966, 0.017, 0.4874], ["Se", "1a", 0.5123, 0.6314, 0.8092], ["S", "1a", 0.1663, 0.3917, 0.4798], ["S", "1a", 0.4911, 0.9528, 0.1918], ["S", "1a", 0.8251, 0.0584, 0.5011]], "relaxed_in": "r²SCAN", "starting_structure": "a calculated one from the Open Quantum Materials Database"}, "values": {"electron_mass_mₑ": 0.42, "electron_masses_by_direction_mₑ": {"at 18° from a": 0.36, "at 15° from the normal to the ac plane": 0.41, "at 22° from the normal to the ab plane": 0.5}, "electron_density_of_states_mass_mₑ": 0.45, "effective_density_of_conduction_states_at_300_K_per_cm3": 7.7e+18, "conduction_bottom_at": "Γ", "distance_to_the_next_conduction_band_eV": 1.04, "hole_mass_mₑ": 1.4, "hole_masses_by_direction_mₑ": {"at 8° from the normal to the bc plane": 0.74, "at 6° from b": 2.1, "at 12° from the normal to the ab plane": 4.0}, "hole_density_of_states_mass_mₑ": 1.7, "effective_density_of_valence_states_at_300_K_per_cm3": 5.5e+19, "valence_top_at": "zone-boundary point k = (0.5, 0, −0.5)", "distance_to_the_next_valence_band_eV": 0.42}, "ground_state": {"method": "r²SCAN", "program": "dft", "energy_above_hull_meV_per_atom": 36, "magnetic_order": "none"}, "notes_on_the_results": {"notes": ["HSE06 puts the conduction bottom at zone-boundary point k = (0.5, 0, −0.5), so the electrons' masses may differ from these.", "The remaining notes are on the crystal's structure and ground state.", "The crystal's relaxation moved far from the starting structure."]}, "run_times": {"this_property": ["r²SCAN single point with band energies, 5 runs (8 atoms, 4×4×4 k-mesh): from 12 s (bands at 269 k-points) to 23 s (bands at 283 k-points) on 16 vCPUs (AMD EPYC), summing to 88 s.", "BoltzTraP2, band interpolation and Boltzmann transport (8 atoms, 3 bands, 696 irreducible k-points): 15 s on 4 vCPUs (AMD EPYC).", "Together these used 24 vCPU-minutes."]}}